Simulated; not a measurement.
{"formula": "Li2FeO3", "space_group": "C2/m", "property": "altermagnetism and spin splitting", "method": {"name": "r²SCAN+U (U = 2.5 eV on Fe)", "program": "dft", "known_error": "Its classing of a given order agreed with a second analysis for all 137 antiferromagnets in our tests, so it is as sure as the calculated order and structure."}, "notes": ["The remaining notes are on the crystal's structure and ground state.", "In our tests on oxides, the gap in r²SCAN with a U missed measured ones by 0.5 eV on average, and was about as often too wide as too narrow.", "r²SCAN+U can choose the wrong magnetic order, or give one to a crystal that really has none."], "structure": {"cell": {"a": 5.202, "b": 8.362, "c": 5.172, "beta": 113.7}, "sites": [["Li", "2a", 0, 0, 0], ["Li", "2d", 0, 0.5, 0.5], ["Li", "4g", 0, 0.3351, 0], ["Fe", "4h", 0, 0.1708, 0.5], ["O", "4i", 0.2091, 0, 0.7317], ["O", "8j", 0.239, 0.3207, 0.7277]], "relaxed_in": "r²SCAN+U (U = 2.5 eV on Fe)", "starting_structure": "a calculated one from the Materials Project"}, "values": {"is_altermagnet": false, "largest_spin_moment_within_a_sphere_μB": 3.24}, "ground_state": {"method": "r²SCAN+U", "program": "dft", "energy_above_hull_meV_per_atom": 1, "magnetic_order": "antiferromagnetic"}, "notes_on_the_results": {"notes": ["In the calculated order, spins are opposed in all of the Fe–Fe pairs at 2.86 Å and in all at 2.92 Å. The real crystal's pattern can be another.", "It isn't an altermagnet, since a translation takes one spin's atoms to the other's, which makes the two spins' bands the same at every k-point. None of the orders that were searched is one."]}}